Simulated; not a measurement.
{"formula": "La4SeS5", "space_group": "Immm", "property": "effective masses", "method": {"name": "r²SCAN+rVV10 without spin–orbit coupling or phonons, as the bare bands' conductivity masses, averaged over each edge's carriers at 300 K", "program": "The DFT code and BoltzTraP2 26.3.1", "known_error": "In our tests against HSE06 with spin–orbit coupling, r²SCAN's mean masses were 8% off for the electrons of 12 semiconductors and 13% off for the holes of nine, which were mostly too light."}, "notes": ["A carrier's mass is the harmonic mean over directions.", "The distance to the next band is the least at one k-point, among the states within 0.1 eV of the edge.", "Values are capped at 50 mₑ. A heavier mass is only rough, and the interpolation's noise can make it far too light.", "Coordinates of k are in the reciprocal axes of the conventional cell.", "The remaining notes are on the crystal's structure and ground state.", "The gap in r²SCAN+rVV10 is typically 20 to 30% too narrow, by our tests."], "structure": {"cell": {"a": 4.342, "b": 7.987, "c": 16.594}, "sites": [["La", "4g", 0, 0.2378, 0], ["La", "4i", 0, 0, 0.2885], ["Se", "2c", 0.5, 0.5, 0], ["S", "2b", 0, 0.5, 0.5], ["S", "8l", 0, 0.2698, 0.1679]], "relaxed_in": "r²SCAN+rVV10", "starting_structure": "a calculated one from the Alexandria database"}, "values": {"electron_mass_mₑ": 0.5, "electron_masses_by_direction_mₑ": {"along b": 0.33, "along a": 0.34, "along c": "over 50"}, "electron_density_of_states_mass_mₑ": 1.3, "effective_density_of_conduction_states_at_300_K_per_cm3": 3.6e+19, "conduction_bottom_at": "zone-boundary point k = (0, 0, 1)", "distance_to_the_next_conduction_band_eV": 2.04, "hole_mass_mₑ": 1.1, "hole_masses_by_direction_mₑ": {"along c": 0.48, "along a": 1.5, "along b": 10}, "hole_density_of_states_mass_mₑ": 2.9, "effective_density_of_valence_states_at_300_K_per_cm3": 1.2e+20, "valence_top_at": "Γ", "distance_to_the_next_valence_band_eV": 0.01}, "ground_state": {"method": "r²SCAN+rVV10", "program": "dft", "energy_above_hull_meV_per_atom": 107, "magnetic_order": "none"}, "notes_on_the_results": {"notes": ["The conduction band comes within 0.02 eV of its bottom at Γ too.", "Electrons, whose edge lies at the zone-boundary point k = (0, 0, 1): 0.33 mₑ along b, 0.34 along a and 290 along c, with a harmonic mean of 0.50. Their band comes within 0.02 eV of that edge at Γ, where the gap counts as direct. Their density-of-states mass, with all bands and valleys, is 1.26 mₑ. At the edge's own wavevector, the next band lies 2.22 eV higher. Among the states within 0.1 eV of the edge, that vertical distance falls to about 2.04 eV."]}, "run_times": {"this_property": ["r²SCAN+rVV10 single point with band energies, 2 runs (10 atoms, 40 k-points): 10 s (bands at 1 k-point) and 19 s (bands at 42 k-points) on 4 vCPUs (AMD EPYC).", "r²SCAN+rVV10 single point with band energies, 5 runs (10 atoms, 40 k-points): from 13 s (bands at 249 k-points) to 26 s (bands at 320 k-points) on 16 vCPUs (AMD EPYC), summing to 1.8 min.", "BoltzTraP2, band interpolation and Boltzmann transport (10 atoms, 5 bands, 746 irreducible k-points): 18 s on 4 vCPUs (AMD EPYC).", "Together these used 31 vCPU-minutes."]}}